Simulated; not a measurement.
{"formula": "HfTi4N6", "space_group": "Cmcm", "property": "relaxed structure and formation energy", "method": {"name": "r²SCAN", "program": "dft", "known_error": "On compounds other than oxides and halides in our tests, it missed measured formation enthalpies by 0.06 eV per atom and volumes by 1.6% on average. Its competing phases and elements may have used any of our builds. Put on one zero, their energies agreed within 0.13 meV per atom in nine of ten, but about one magnetic run in fifty ended in another state."}, "notes": ["A learned potential took the relaxation's first steps, and DFT finished it. No distortion of lower symmetry was looked for, except any that an order of spins or orbitals brings, so the crystal may be unstable against one.", "The values with spin–orbit coupling rest on a further run, with no atom moved. All the others leave it out.", "The hull is built from a list of measured and predicted phases of these elements, in the same method. Most of those were relaxed by a learned potential and then loosely by DFT, which in a few left the potential's cell as it was.", "In our tests the cohesive energies of 22 transition metals missed by 0.4 eV per atom on average, and a compound carries its elements' errors in proportion.", "The states at the Fermi level are averaged over about 0.1 eV.", "A label such as Ti1 counts that element's sites, in the structure's order.", "The formation energy is relative to hcp Hf, ω-Ti (lower in r²SCAN than its usual form) and N₂ molecules.", "Our list of phases has no other structure of this formula, so none was compared."], "values": {"formation_energy_eV_per_atom": -1.833, "energy_above_hull_meV_per_atom": 11, "cohesive_energy_eV_per_atom": 6.73, "band_gap_eV": 0.0, "states_at_fermi_level_per_eV_per_atom": 0.33, "unenhanced_sommerfeld_coefficient_mJ_per_K2_per_mol_of_atoms": 0.79, "density_g_per_cm3": 6.83, "volume_Å3_per_atom": 10.04, "magnetic_order": "none", "formation_energy_with_spin_orbit_eV_per_atom": -1.832, "band_gap_with_spin_orbit_eV": 0.0, "states_at_fermi_level_with_spin_orbit_per_eV_per_atom": 0.33, "dimensions_of_bonding": 3, "is_polar": false, "nearest_neighbours_Å": {"Ti–N": 1.97, "Hf–N": 2.16}, "neighbours": {"Hf": "8 N (2 at 2.16, 4 at 2.25 and 2 at 2.76 Å), 2 Hf at 2.96 Å and 10 Ti (2 at 3.04, 4 at 3.36 and 4 at 3.43 Å) [1 more N at 3.34 Å]", "Ti1": "6 N at 1.97 to 2.26 Å, 7 Ti at 2.90 to 3.11 Å and 3 Hf (1 at 3.04 and 2 at 3.36 Å) [TiN₆ octahedron, uneven bonds, angles 84 to 96°]", "Ti2": "6 N at 2.01 to 2.20 Å, 10 Ti at 2.90 to 3.11 Å and 2 Hf at 3.43 Å [TiN₆ octahedron]", "N1": "6 Ti (4 at 2.10 and 2 at 2.26 Å)", "N2": "2 Ti at 1.97 Å and 2 Hf at 2.16 Å", "N3": "5 Ti (2 at 2.07, 2 at 2.08 and 1 at 2.20 Å) and 1 Hf at 2.76 Å", "N4": "3 Ti (1 at 2.01 and 2 at 2.10 Å) and 2 Hf at 2.25 Å"}, "lowest_mixture_of_other_formulas": [{"formula": "Ti8N9", "space_group": "P-1", "share_of_atoms": 0.773, "formation_energy_eV_per_atom": -1.872, "structure_is_from": "our own calculations"}, {"formula": "Hf3N4", "space_group": "Pnma", "share_of_atoms": 0.212, "formation_energy_eV_per_atom": -1.873, "structure_is_from": "the Materials Project"}, {"formula": "N2", "space_group": "Pa-3", "share_of_atoms": 0.015, "formation_energy_eV_per_atom": -0.016, "structure_is_from": "the Materials Project"}], "energy_above_that_mixture_meV_per_atom": 11}, "structure": {"cell": {"a": 2.962, "b": 9.829, "c": 15.168}, "sites": [["Hf", "4c", 0, 0.1491, 0.25], ["Ti", "8f", 0, 0.103, 0.6335], ["Ti", "8f", 0, 0.3654, 0.5459], ["N", "4a", 0, 0, 0], ["N", "4c", 0, 0.8091, 0.25], ["N", "8f", 0, 0.2691, 0.0852], ["N", "8f", 0, 0.4592, 0.6634]], "relaxed_in": "r²SCAN", "before_relaxation": {"source": "a calculated one from the Alexandria database", "space_group": "Cmcm", "cell": {"a": 2.976, "b": 9.864, "c": 15.224}, "sites": [["Hf", "4c", 0, 0.1502, 0.25], ["Ti", "8f", 0, 0.1016, 0.6332], ["Ti", "8f", 0, 0.365, 0.5454], ["N", "4a", 0, 0, 0], ["N", "4c", 0, 0.8097, 0.25], ["N", "8f", 0, 0.2689, 0.0859], ["N", "8f", 0, 0.4585, 0.664]]}}, "notes_on_the_results": {"notes": ["Through its 8 N, Hf shares faces with 2 Hf, edges with 10 Ti, and corners with 6 Ti. Through its 6 N, Ti1 shares edges with 3 Hf and 7 Ti, and corners with 2 Hf and 4 Ti (Ti–N–Ti 128 to 180°). Through its 6 N, Ti2 shares edges with 2 Hf and 10 Ti, and corners with 1 Hf and 4 Ti (Ti–N–Ti 176 to 180°).", "The relaxed crystal is itself among the listed phases, one from Alexandria.", "No lower state came from starting with parallel or opposed spins."]}, "run_times": {"relaxation_and_ground_state": ["The learned potential PET-MAD, first guess at the structure, which DFT may not use (22 atoms): 13 s on 4 vCPUs (AMD EPYC).", "r²SCAN single point, 2 runs (22 atoms): 16 s (160 k-points, light settings) and 25 s (48 k-points, spin-polarised) on 4 vCPUs (AMD EPYC).", "r²SCAN single point, 11 runs: from 10 s (22 atoms, 160 k-points, spin-polarised, light settings) to 36 s (44 atoms, 80 k-points, spin-polarised, light settings) on 16 vCPUs (AMD EPYC), summing to 3.0 min.", "r²SCAN relaxation (22 atoms, 216 k-points, 6 steps): 16 s on 16 vCPUs (AMD EPYC).", "r²SCAN single point with band energies (22 atoms, 216 k-points, bands at 231 k-points): 23 s on 16 vCPUs (AMD EPYC).", "r²SCAN single point with density of states (22 atoms, 90 k-points, 720-point k-mesh for the density of states): 21 s on 16 vCPUs (Intel Xeon).", "r²SCAN+SOC single point with density of states (22 atoms, 90 k-points, 720-point k-mesh for the density of states): 56 s on 16 vCPUs (AMD EPYC).", "Together these used 82 vCPU-minutes."]}}